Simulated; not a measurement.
{"formula": "DyNiSb", "space_group": "F-43m", "property": "the gap in a hybrid made for molecules, with unscreened exchange at long range", "method": {"name": "a long-range corrected hybrid, starting from the crystal as relaxed in r²SCAN", "program": "dft", "settings": {"hybrid": "CAM-B3LYP"}, "run_in": "CAM-B3LYP", "as_run": ["The DFT code calculated the crystal as relaxed in r²SCAN, with no atom moved, in CAM-B3LYP, which has 19% exact exchange at short range and 65% at long range, with parameters fitted to molecules."], "in_general": "CAM-B3LYP (Yanai et al., 2004) and LC-ωPBE (Vydrov and Scuseria, 2006) lack a crystal's screening. Spin–orbit coupling and zero-point motion are left out. Allowing for those, in our tests CAM-B3LYP's gaps were 1 to 3 eV too wide in semiconductors and main-group oxides, and LC-ωPBE's 4 to 5, reaching 5 and 7 with partly filled d shells. CAM-B3LYP was within about 1 eV in alkali halides and alkaline-earth fluorides. The DFT code gives the levels and the moments. Our own scripts find the band edges, taking levels between the k-mesh's points from a like hybrid of shorter range.", "caveats": ["The 4f electrons of Dy are held in the core, so these bands lack their levels, some of which may really lie inside a gap.", "Our PAW files hold the 4f electrons of Dy in the core, as those of a trivalent ion, so its 4f moments and levels are left out unless a method treats that shell by name."]}, "notes": ["The DFT code calculated the crystal as relaxed in r²SCAN, with no atom moved, in CAM-B3LYP, which has 19% exact exchange at short range and 65% at long range, with parameters fitted to molecules.", "The 4f electrons of Dy are held in the core, so these bands lack their levels, some of which may really lie inside a gap."], "structure": {"cell": {"a": 6.309}, "sites": [["Dy", "4a", 0, 0, 0], ["Ni", "4c", 0.25, 0.25, 0.25], ["Sb", "4b", 0.5, 0.5, 0.5]], "relaxed_in": "r²SCAN", "starting_structure": "a measured one from the Crystallography Open Database"}, "values": {"band_gap_by_CAM-B3LYP_in_eV": 2.52}, "notes_on_the_results": {"notes": ["Band gap (CAM-B3LYP): 2.52 eV, indirect, from Γ to X. The least direct gap is 3.59 eV, at Γ. r²SCAN's own gap is 0.42 eV, and its least direct gap is 1.33 eV."]}, "run_times": {"this_calculation": ["CAM-B3LYP single point (3 atoms, 6×6×6 k-mesh): 12 s on 16 vCPUs (Intel Xeon).", "The DFT code, double-range-separated hybrid single point with band energies (3 atoms, 6×6×6 k-mesh, bands at 1 k-point): 45 s on 16 vCPUs (Intel Xeon).", "Together these used 15 vCPU-minutes."]}}